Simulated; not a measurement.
{"formula": "Na6Nb8O15(PO4)5", "space_group": "R32", "property": "relaxed structure and formation energy", "method": {"name": "r²SCAN", "program": "dft", "known_error": "On oxides and halides in our tests, it missed measured formation enthalpies by 0.07 eV per atom and volumes by 1% on average. Its competing phases and elements may have used any of our builds. Put on one zero, their energies agreed within 0.13 meV per atom in nine of ten, but about one magnetic run in fifty ended in another state."}, "notes": ["A learned potential took the relaxation's first steps, and DFT finished it. No distortion of lower symmetry was looked for, except any that an order of spins or orbitals brings, so the crystal may be unstable against one.", "The hull is built from a list of measured and predicted phases of these elements, in the same method. Most of those were relaxed by a learned potential and then loosely by DFT, which in a few left the potential's cell as it was.", "In our tests the cohesive energies of 22 transition metals missed by 0.4 eV per atom on average, and a compound carries its elements' errors in proportion.", "A label such as Na1 counts that element's sites, in the structure's order.", "The formation energy is relative to bcc Na, bcc Nb, black P (measured enthalpies usually start from red P or else from white P, which lies higher) and O₂ molecules.", "Our list of phases has no other structure of this formula, so none was compared.", "r²SCAN can choose the wrong magnetic order, or give one to a crystal that really has none."], "caution": "Some of these results are doubtful; see the notes after them.", "values": {"formation_energy_eV_per_atom": -2.698, "energy_above_hull_meV_per_atom": 0, "cohesive_energy_eV_per_atom": 5.93, "band_gap_eV": 0.09, "gap_is_direct": false, "least_direct_gap_eV": 0.11, "density_g_per_cm3": 3.82, "volume_Å3_per_atom": 12.84, "magnetic_order": "ferromagnetic", "kind_of_order_is_decided_in_this_method": false, "net_moment_μB_per_formula_unit": 1.0, "dimensions_of_bonding": 3, "is_polar": false, "nearest_neighbours_Å": {"P–O": 1.5, "Nb–O": 1.87, "Na–O": 2.36}, "neighbours": {"Na1": "6 O (2 at 2.36, 2 at 2.51 and 2 at 2.52 Å)", "Na2": "9 O (4 at 2.59 to 2.62 and 5 at 2.96 to 3.05 Å) [2 more O at 3.29 Å]", "Nb1": "6 O (3 at 1.89 and 3 at 2.13 Å) [NbO₆ octahedron, uneven bonds, angles 80 to 98°]", "Nb2": "6 O at 1.87 to 2.09 Å [NbO₆ octahedron, uneven bonds, angles 82 to 97°]", "P1 and P2": "4 O at 1.50 to 1.55 Å", "O1": "1 P at 1.50 Å and 3 Na at 2.36 Å", "O2": "2 Nb at 1.91 Å (178° apart) and 1 Na at 3.05 Å", "O3": "2 Nb at 1.87 and 1.98 Å (147° apart) and 1 Na at 3.04 Å", "O4": "2 Nb at 1.89 and 2.03 Å (139° apart) and 1 Na at 2.62 Å", "O5 and O6": "1 P at 1.54 Å, 1 Nb at 2.09 to 2.13 Å (P–O–Nb 127 to 133°) and 1 Na at 2.51 to 2.52 Å", "O7": "1 P at 1.55 Å, 1 Nb at 2.08 Å (P–O–Nb 142°) and 2 Na at 2.59 and 2.96 Å"}, "shortest_distances_of_other_pairs_Å": {"Na–Na": 3.32, "Na–Nb": 3.56, "Nb–Nb": 3.68}, "lowest_mixture_of_other_formulas": [{"formula": "NaNb2O4(PO4)", "space_group": "P2_12_12_1", "share_of_atoms": 0.867, "formation_energy_eV_per_atom": -2.729, "structure_is_from": "the Materials Project"}, {"formula": "Na4P2O7", "space_group": "P2_12_12_1", "share_of_atoms": 0.12, "formation_energy_eV_per_atom": -2.422, "structure_is_from": "the Materials Project"}, {"formula": "NaNbO3", "space_group": "R3c", "share_of_atoms": 0.009, "formation_energy_eV_per_atom": -2.741, "structure_is_from": "the Materials Project"}, {"formula": "NbP", "space_group": "I4_1md", "share_of_atoms": 0.004, "formation_energy_eV_per_atom": -1.107, "structure_is_from": "the Materials Project"}], "energy_above_that_mixture_meV_per_atom": -12}, "measured": ["Measured at an unlisted temperature: a = 8.919 Å and c = 30.055 Å (Benabbas et al., Journal of Solid State Chemistry, 1991; COD 1001481). The relaxed volume is 0.4% larger. In the measured cell, the relaxed fractional coordinates put every atom within 0.08 Å of its measured place.", "Measured: volume 12.78 Å³/atom (diffraction)."], "structure": {"cell": {"a": 8.933, "c": 30.089}, "sites": [["Na", "9d", 0.7853, 0, 0], ["Na", "9e", 0.5748, 0, 0.5], ["Nb", "6c", 0, 0, 0.2634], ["Nb", "18f", 0.01, 0.243, 0.5633], ["P", "6c", 0, 0, 0.0955], ["P", "9d", 0.4393, 0, 0], ["O", "6c", 0, 0, 0.0457], ["O", "9e", 0.2335, 0, 0.5], ["O", "18f", 0.015, 0.8307, 0.4309], ["O", "18f", 0.0228, 0.1949, 0.7676], ["O", "18f", 0.0387, 0.2903, 0.6315], ["O", "18f", 0.059, 0.859, 0.3105], ["O", "18f", 0.076, 0.183, 0.1156]], "relaxed_in": "r²SCAN", "before_relaxation": {"source": "a measured one from the Crystallography Open Database", "space_group": "R32", "cell": {"a": 8.919, "c": 30.055}, "sites": [["Na", "9d", 0.7862, 0, 0], ["Na", "9e", 0.5831, 0, 0.5], ["Nb", "6c", 0, 0, 0.264], ["Nb", "18f", 0.009, 0.2432, 0.5632], ["P", "6c", 0, 0, 0.0956], ["P", "9d", 0.4414, 0, 0], ["O", "6c", 0, 0, 0.0455], ["O", "9e", 0.2291, 0, 0.5], ["O", "18f", 0.0161, 0.829, 0.4304], ["O", "18f", 0.02, 0.1934, 0.7676], ["O", "18f", 0.0364, 0.2891, 0.6314], ["O", "18f", 0.0575, 0.8578, 0.3103], ["O", "18f", 0.0723, 0.1838, 0.1153]]}}, "notes_on_the_results": {"notes": ["No state with opposed spins was obtained to compare with parallel ones, so the kind of order isn't decided.", "Through its 6 O, Na1 shares edges with 2 Na and 1 P, and corners with 4 Nb and 4 P. Through its 9 O, Na2 shares faces with 2 Nb, edges with 2 Nb and 2 P, and corners with 4 Na and 4 Nb. Through its 6 O, Nb1 shares corners with 6 Na, 3 Nb (Nb–O–Nb 139°) and 3 P. Through its 6 O, Nb2 shares a face with 1 Na, an edge with 1 Na, and corners with 2 Na, 4 Nb (Nb–O–Nb 139 to 178°) and 2 P. Through its 4 O, P1 shares edges with 3 Na, and corners with 3 Na and 3 Nb. Through its 4 O, P2 shares an edge with 1 Na, and corners with 2 Na and 4 Nb.", "The relaxed crystal is itself among the listed phases, one from the Materials Project, and the Materials Project or the COD lists a sample in its space group.", "The band gap is indirect, from a point near k = (0.35, 0.35, 0) to the zone-boundary point k = (0, 0.5, 1). At their nearest, the two edges' k-points lie 0.21 Å⁻¹ apart. Both edges of the gap belong to the majority spin. The least direct gap within one spin lies at a point near k = (0.24, 0.38, 1). Here k is in the reciprocal axes of the conventional cell.", "In r²SCAN, a gap as narrow as this crystal's is often half the real one, or less."]}, "run_times": {"relaxation_and_ground_state": ["The learned potential PET-MAD, first guess at the structure, which DFT may not use (54 atoms): 16 s on 4 vCPUs (AMD EPYC).", "r²SCAN single point, 12 runs: from 17 s (54 atoms, 16 k-points, spin-polarised) to 95 s (54 atoms, 50 k-points, spin-polarised, light settings) on 16 vCPUs (AMD EPYC), summing to 10 min.", "r²SCAN relaxation (54 atoms, 108 k-points, spin-polarised, 7 steps): 97 s on 16 vCPUs (AMD EPYC).", "r²SCAN single point with band energies, 2 runs (54 atoms, 196 k-points, spin-polarised): 1.9 min (bands at 14 k-points) and 2.4 min (bands at 53 k-points) on 16 vCPUs (AMD EPYC).", "Together these used 4.3 vCPU-hours."]}}